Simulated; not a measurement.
{"formula": "V2Fe3Ge", "space_group": "P6_3/mmc", "property": "band gap", "method": {"name": "HSE06, without phonons or spin–orbit coupling", "program": "dft", "known_error": "In our tests HSE06 closed several narrow gaps, of up to 0.3 eV, and an optical one of 0.75 eV. A zero can also be false where the real crystal has a lower symmetry."}, "notes": ["The remaining notes are on the crystal's structure and ground state.", "r²SCAN puts the magnetic metals Cr, Fe and Co too low in energy beside many of their compounds, so one that has been made can seem unstable, most of all where that element is among its competing phases.", "r²SCAN can give a metal moments that are too large, or that the real one lacks, and can choose the wrong order.", "r²SCAN's large moments on V made several metals' volumes over 5% too large in our tests."], "structure": {"cell": {"a": 4.737, "c": 7.975}, "sites": [["V", "4f", "1/3", "2/3", 0.0661], ["Fe", "6h", 0.8282, 0.6564, 0.25], ["Ge", "2a", 0, 0, 0]], "relaxed_in": "r²SCAN", "starting_structure": "a calculated one from the Alexandria database"}, "values": {"band_gap_eV": 0.0}, "ground_state": {"method": "r²SCAN", "program": "dft", "energy_above_hull_meV_per_atom": 121, "band_gap_eV": 0.0, "magnetic_order": "antiferromagnetic"}, "run_times": {"this_property": ["HSE06 single point with band energies (12 atoms, 144 k-points, bands at 6 k-points, spin-polarised): 3.7 min on 16 vCPUs (Intel Xeon).", "HSE06 single point (12 atoms, 144 k-points, spin-polarised): 1.8 min on 16 vCPUs (Intel Xeon).", "Together these used 88 vCPU-minutes."]}}